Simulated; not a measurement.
{"formula": "Sc2CuGa3", "space_group": "Fmmm", "property": "Bader charges", "method": {"name": "r²SCAN, with Bader's analysis of the density", "program": "our DFT code", "known_error": "In our tests on over 100 crystals, our DFT code's and VASP's mean charges of an element differed by 0.01 e in the median, and by about 0.3 e at most, in perchlorates, where our DFT code's match a calculation with all the electrons."}, "notes": ["A Bader charge is not an oxidation state: in a salt it's usually smaller, and in an alloy it also counts how the atoms share the space.", "Our own script averages the atoms' charges, and gives any maximum of the density on a bond between two like atoms of a non-metal or metalloid to those atoms.", "Electrons between the atoms, as in an electride, count as an atom's unless the density has a maximum there."], "caution": "The crystal's structure or ground state is in some doubt; see the notes after the results.", "structure": {"cell": {"a": 6.571, "b": 8.463, "c": 14.695}, "sites": [["Sc", "8f", 0.25, 0.25, 0.25], ["Sc", "8g", 0.2471, 0, 0], ["Cu", "8i", 0, 0, 0.1678], ["Ga", "8i", 0, 0, 0.3308], ["Ga", "16m", 0, 0.2451, 0.085]], "relaxed_in": "r²SCAN", "starting_structure": "a calculated one from the Alexandria database"}, "values": {"mean_charges_e": {"Sc": 1.5, "Cu": -0.74, "Ga": -0.75}, "mean_basin_volumes_Å3": {"Sc": 11.7, "Cu": 17.6, "Ga": 20.4}}, "ground_state": {"method": "r²SCAN", "program": "our DFT code", "energy_above_hull_meV_per_atom": 27, "magnetic_order": "none", "kind_of_order_is_decided_in_this_method": false}, "notes_on_the_results": {"notes": ["The remaining notes are on the crystal's structure and ground state.", "The crystal lies 27 meV per atom above another structure of this formula, one built by analogy with a form of Lu₂CuGa₃, in space group P3m1.", "The magnetic order is undecided, since the lowest states are too close to rank with confidence."]}, "run_times": {"this_property": ["Our DFT code, r²SCAN single point with Bader charges (12 atoms, 504 k-points): 14 s on 16 vCPUs (AMD EPYC)."]}}